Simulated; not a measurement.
{"formula": "Mg4Ni2GaAl", "space_group": "P-6m2", "property": "plasma frequency and Fermi velocity", "method": {"name": "r²SCAN", "program": "The DFT code and BoltzTraP2 26.3.1", "known_error": "In our tests on 28 metals, its plasma frequencies missed the measured ones by 13% in the median and were mostly too high, most of all in the magnets Fe and FeSn, at 1.7 and 2.6 times the measured."}, "notes": ["BoltzTraP2 interpolated the bands from 312 irreducible k-points. The sums over the Fermi surface are at 300 K, without spin–orbit coupling. The plasma frequency is Drude's, unscreened. All electrons are taken to have one mean free path λ, which isn't calculated. Correlations that make electrons heavier are left out."], "values": {"plasma_frequency_eV": 5.14, "rms_fermi_velocity_1e5_m_per_s": 7.11, "resistivity_times_mean_free_path_1e-16_ohm_m2": 14.5, "lowest_plasma_frequency_eV": 2.68, "highest_plasma_frequency_eV": 6.0, "resistivity_times_mean_free_path_along_best_axis_1e-16_ohm_m2": 11.2, "resistivity_times_mean_free_path_along_worst_axis_1e-16_ohm_m2": 34.9}, "structure": {"cell": {"a": 4.227, "c": 8.558}, "sites": [["Mg", "2g", 0, 0, 0.3337], ["Mg", "2h", "1/3", "2/3", 0.1662], ["Ni", "1a", 0, 0, 0], ["Ni", "1d", "1/3", "2/3", 0.5], ["Ga", "1e", "2/3", "1/3", 0], ["Al", "1f", "2/3", "1/3", 0.5]], "relaxed_in": "r²SCAN", "starting_structure": "a calculated one from the Open Quantum Materials Database"}, "ground_state": {"method": "r²SCAN", "program": "dft", "energy_above_hull_meV_per_atom": 74, "magnetic_order": "none"}, "notes_on_the_results": {"notes": ["The plasma frequency is 6.00 eV in the ab plane and 2.68 along c, with a root mean square of 5.14. On their own k-mesh, these sums have 0.33 states per eV and atom at the Fermi level.", "The resistivity times λ is 11.2 × 10⁻¹⁶ Ω m² in the ab plane and 34.9 along c, with a harmonic mean of 14.5."]}, "run_times": {"this_property": ["r²SCAN single point with band energies, 2 runs (8 atoms, 405 k-points): 27 s (bands at 64 k-points) and 42 s (bands at 150 k-points) on 4 vCPUs (Intel Xeon).", "r²SCAN single point with band energies, 3 runs (8 atoms, 405 k-points): from 8 s (bands at 312 k-points) to 20 s (bands at 320 k-points) on 16 vCPUs, summing to 38 s.", "BoltzTraP2, band interpolation and Boltzmann transport, 3 runs (8 atoms, 6 bands): from 7 s (64 irreducible k-points) to 9 s (312 irreducible k-points) on 4 vCPUs (AMD EPYC), summing to 24 s.", "Together these used 16 vCPU-minutes."]}}